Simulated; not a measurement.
{"formula": "Ba3MnHf2O9", "space_group": "P-3m1", "property": "magnetic ground state among collinear orders", "method": {"name": "r²SCAN+U (U = 1.7 eV on Mn)", "program": "dft", "known_error": "On oxides and halides with a U in our tests, it told rightly whether a magnet has a net moment or is an antiferromagnet in 158 of 184, missed measured ordered moments by 0.3 μB on average, and gave an order to 10 of 11 that really have none. Its competing phases and elements may have used any of our builds. Put on one zero, their energies agreed within 0.13 meV per atom in nine of ten, but about one magnetic run in fifty ended in another state."}, "notes": ["The moments are spins alone, and a site's is that within a sphere whose radius is about 0.4 of its atom's shortest bond.", "The values with spin–orbit coupling rest on a further run, with no atom moved and the spins started along c. All the others leave it out.", "In our tests on oxides, the gap in r²SCAN with a U missed measured ones by 0.5 eV on average, and was about as often too wide as too narrow.", "The nearest spins form triangles, whose three spins can't all be opposed. So a non-collinear order, which this search leaves out, may be lower."], "caution": "Some of these results are doubtful; see the notes after them.", "structure": {"cell": {"a": 5.765, "c": 7.068}, "sites": [["Ba", "1a", 0, 0, 0], ["Ba", "2d", "1/3", "2/3", 0.3369], ["Mn", "1b", 0, 0, 0.5], ["Hf", "2d", "1/3", "2/3", 0.8252], ["O", "3e", 0.5, 0, 0], ["O", "6i", 0.1597, 0.8403, 0.6581]], "relaxed_in": "r²SCAN+U (U = 1.7 eV on Mn)", "starting_structure": "a calculated one from the Alexandria database"}, "values": {"magnetic_order": "antiferromagnetic", "kind_of_order_is_decided_in_this_method": true, "net_moment_μB_per_formula_unit": 0.0, "site_moments_μB": {"Mn": [2.67, -2.67]}, "with_spin_orbit": {"sizes_of_spin_moments_μB": {"Mn": 2.67}}, "without_it_on_the_same_k_points": {"sizes_of_spin_moments_μB": {"Mn": 2.67}}, "list_of_orders": [{"order": "the ground state's order (spins opposed in 2/3 of the Mn–Mn pairs at 5.76 Å and none at 7.07 Å)", "energy_meV_per_magnetic_atom": -5.9}, {"order": "spins opposed in 2/3 of the Mn–Mn pairs at 5.76 Å and all at 7.07 Å", "energy_meV_per_magnetic_atom": -5.1}, {"order": "spins opposed in none of the Mn–Mn pairs at 5.76 Å and all at 7.07 Å", "energy_meV_per_magnetic_atom": -0.7}, {"order": "parallel spins", "energy_meV_per_magnetic_atom": 0}]}, "ground_state": {"method": "r²SCAN+U", "program": "dft", "energy_above_hull_meV_per_atom": 33}, "notes_on_the_results": {"notes": ["By their coarse meshes of k-points, the list's energies can be several meV off.", "Spins are opposed in 2/3 of the Mn–Mn pairs at 5.76 Å and in none at 7.07 Å. The spins form alternating (100) layers, 5.0 Å apart.", "This is the lowest state found from five collinear starts. The list's distances and energies, per Mn, are from rougher runs with fewer k-points, on the structure relaxed from parallel spins. With the full k-points, and relaxed only where that promised a gain, this state lies 5.3 meV per Mn below parallel spins. Relaxing this order promised next to no gain, so its structure is the one to which the parallel start relaxed. The list leaves out the state without moments, which lies at +3177."]}}